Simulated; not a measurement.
{"series": "Capture at the (+2/+1) level of As_Si in 4H-SiC, alone and with a neighbouring defect", "what_changes": "the neighbour", "about": "These values are gathered from the members' own records, and the series may have further members that aren't given here. A pair of members is compared in the methods that have both. The methods disagree on it if two put it in opposite orders, each by more than any stated margin, and it's otherwise too close to tell if one is within that margin. Signs are counted likewise. A percentage is null where the mean size is within the margin. Agreement between methods doesn't show that they're right.", "quantities": [{"quantity": "the level above the valence band, in eV", "methods_and_checks": ["DFT, in supercells of 120 to 224 sites, with the screened hybrid HSE06, r²SCAN with 1/ε∞ of exact exchange (DD-r²SCAN), the middle-range hybrid HISS and plain r²SCAN. Each has its own band edges and its own curves, along the line between the two charges' minima. A small v is a vacancy. HSE06's levels passed their lab check, missing 55 measured ones, mostly in Si, Ge and GaN, by 0.13 eV on average (10% of the gap), while HISS's and r²SCAN's failed it. HSE06's differences within a host missed by 0.14 eV, nearly their own mean size, its only three in oxides were about 0.4 eV too shallow, and no gate oxide or silicon nitride was checked."], "members": [{"member": "As_Si–v_C", "note": "It lies on the hexagonal site of C and the hexagonal site of Si.", "HSE06": 0.86, "DD-r²SCAN": 1.05, "HISS": 1.2, "r²SCAN": 0.53}, {"member": "As_Si–N_C", "note": "It lies on the hexagonal site of C and the quasi-cubic site of Si. +1 is never the stable charge. Its own record has further notes.", "HSE06": 1.83, "DD-r²SCAN": 1.87, "HISS": 2.14, "r²SCAN": 1.33}, {"member": "As_Si–N_i", "note": "It lies on the quasi-cubic site of Si. Its own record has further notes. It's outside the gap in r²SCAN.", "HSE06": 0.26, "DD-r²SCAN": 0.28, "HISS": 0.37, "r²SCAN": -0.09}, {"member": "As_Si–O_C", "note": "It lies on the hexagonal site of C and the quasi-cubic site of Si.", "HSE06": 0.63, "DD-r²SCAN": 0.79, "HISS": 0.91}, {"member": "As_Si–F_C", "note": "It lies on the hexagonal site of Si and the quasi-cubic site of C. Its own record has further notes.", "HSE06": 1.93, "DD-r²SCAN": 1.99, "HISS": 2.23, "r²SCAN": 1.48}, {"member": "As_Si–P_C", "note": "It lies on the hexagonal site of C and the quasi-cubic site of Si. +1 is never the stable charge. Its own record has further notes. The search for starts, in HSE06 or r²SCAN, met a state well under its own lowest As_Si–P_C(+1), at this charge or another, in which the host had rearranged further or another defect had formed. That state wasn't taken as a start.", "HSE06": 2.53, "DD-r²SCAN": 2.64, "HISS": 2.95, "r²SCAN": 2.06}, {"member": "As_Si–S_C", "note": "It lies on the hexagonal site of C and the hexagonal site of Si. Its own record has further notes.", "HSE06": 1.45, "DD-r²SCAN": 1.61, "HISS": 1.77, "r²SCAN": 1.08}, {"member": "As_Si–V_Si", "note": "It lies on the hexagonal site of Si and the quasi-cubic site of Si. Its own record has further notes.", "HSE06": 0.56, "HISS": 0.5}]}, {"quantity": "the mean of the two charges' relaxation energies, in eV", "methods_and_checks": ["DFT, in supercells of 120 to 224 sites, with the screened hybrid HSE06, r²SCAN with 1/ε∞ of exact exchange (DD-r²SCAN), the middle-range hybrid HISS and plain r²SCAN. Each has its own band edges and its own curves, along the line between the two charges' minima. A small v is a vacancy. These missed their lab check: 20 in HSE06, mostly in GaN, were too large by 0.17 eV on average (53% of their mean), as an offset and not a factor, though changes within a host were good to 28%."], "members": [{"member": "As_Si–v_C", "note": "It lies on the hexagonal site of C and the hexagonal site of Si.", "HSE06": 0.45, "DD-r²SCAN": 0.45, "r²SCAN": 0.41}, {"member": "As_Si–N_C", "note": "It lies on the hexagonal site of C and the quasi-cubic site of Si. +1 is never the stable charge. Its own record has further notes. HSE06's and r²SCAN's rest on an extended curve.", "HSE06": 1.01, "DD-r²SCAN": 1.05, "HISS": 1.17, "r²SCAN": 0.94}, {"member": "As_Si–N_i", "note": "It lies on the quasi-cubic site of Si. Its own record has further notes.", "HSE06": 0.47, "DD-r²SCAN": 0.47, "HISS": 0.54, "r²SCAN": 0.4}, {"member": "As_Si–O_C", "note": "It lies on the hexagonal site of C and the quasi-cubic site of Si.", "DD-r²SCAN": 0.66, "HISS": 0.71}, {"member": "As_Si–F_C", "note": "It lies on the hexagonal site of Si and the quasi-cubic site of C. Its own record has further notes.", "HSE06": 0.39, "DD-r²SCAN": 0.42, "HISS": 0.47, "r²SCAN": 0.37}, {"member": "As_Si–P_C", "note": "It lies on the hexagonal site of C and the quasi-cubic site of Si. +1 is never the stable charge. Its own record has further notes. HSE06's, DD-r²SCAN's, HISS's and r²SCAN's rest on an extended curve.", "HSE06": 0.62, "HISS": 0.66}, {"member": "As_Si–S_C", "note": "It lies on the hexagonal site of C and the hexagonal site of Si. Its own record has further notes.", "DD-r²SCAN": 0.68, "HISS": 0.72, "r²SCAN": 0.63}, {"member": "As_Si–V_Si", "note": "It lies on the hexagonal site of Si and the quasi-cubic site of Si. Its own record has further notes.", "HSE06": 0.34, "DD-r²SCAN": 0.35, "HISS": 0.38, "r²SCAN": 0.3}]}, {"quantity": "the classical barrier to capturing an electron, in eV, where the level is in the gap and the curves give one under 2.5", "methods_and_checks": ["DFT, in supercells of 120 to 224 sites, with the screened hybrid HSE06, r²SCAN with 1/ε∞ of exact exchange (DD-r²SCAN), the middle-range hybrid HISS and plain r²SCAN. Each has its own band edges and its own curves, along the line between the two charges' minima. A small v is a vacancy. These missed their lab check: half of 16 in HSE06 were 0.12 to 2.3 eV where the measured activation energy is under 0.09, so a high one doesn't show that the real capture is slow."], "members": [{"member": "As_Si–v_C", "note": "It lies on the hexagonal site of C and the hexagonal site of Si. HSE06's is over 2.5."}, {"member": "As_Si–N_C", "note": "It lies on the hexagonal site of C and the quasi-cubic site of Si. +1 is never the stable charge. Its own record has further notes. HSE06's and r²SCAN's rest on an extended curve.", "HSE06": 0.06, "r²SCAN": 0.06}, {"member": "As_Si–N_i", "note": "It lies on the quasi-cubic site of Si. Its own record has further notes. HSE06's is over 2.5."}, {"member": "As_Si–O_C", "note": "It lies on the hexagonal site of C and the quasi-cubic site of Si. HSE06's is not found, as too few points count."}, {"member": "As_Si–F_C", "note": "It lies on the hexagonal site of Si and the quasi-cubic site of C. Its own record has further notes. HSE06's, HISS's and r²SCAN's rest on an extended curve."}, {"member": "As_Si–P_C", "note": "It lies on the hexagonal site of C and the quasi-cubic site of Si. +1 is never the stable charge. Its own record has further notes. HSE06's, DD-r²SCAN's, HISS's and r²SCAN's rest on an extended curve.", "HSE06": 0.01, "DD-r²SCAN": 0.09, "HISS": 0.05, "r²SCAN": 0.0}, {"member": "As_Si–S_C", "note": "It lies on the hexagonal site of C and the hexagonal site of Si. Its own record has further notes. HSE06's rests on an extended curve."}, {"member": "As_Si–V_Si", "note": "It lies on the hexagonal site of Si and the quasi-cubic site of Si. Its own record has further notes. HSE06's is over 2.5."}]}, {"quantity": "the classical barrier to capturing a hole, in eV, where the level is in the gap and the curves give one under 2.5", "methods_and_checks": ["DFT, in supercells of 120 to 224 sites, with the screened hybrid HSE06, r²SCAN with 1/ε∞ of exact exchange (DD-r²SCAN), the middle-range hybrid HISS and plain r²SCAN. Each has its own band edges and its own curves, along the line between the two charges' minima. A small v is a vacancy. These missed their lab check: half of 16 in HSE06 were 0.12 to 2.3 eV where the measured activation energy is under 0.09, so a high one doesn't show that the real capture is slow."], "members": [{"member": "As_Si–v_C", "note": "It lies on the hexagonal site of C and the hexagonal site of Si.", "r²SCAN": 0.01}, {"member": "As_Si–N_C", "note": "It lies on the hexagonal site of C and the quasi-cubic site of Si. +1 is never the stable charge. Its own record has further notes.", "r²SCAN": 0.05}, {"member": "As_Si–N_i", "note": "It lies on the quasi-cubic site of Si. Its own record has further notes.", "HSE06": 0.02, "DD-r²SCAN": 0.02, "HISS": 0.01}, {"member": "As_Si–O_C", "note": "It lies on the hexagonal site of C and the quasi-cubic site of Si.", "HSE06": 0.0, "DD-r²SCAN": 0.01, "HISS": 0.01, "r²SCAN": 0.04}, {"member": "As_Si–F_C", "note": "It lies on the hexagonal site of Si and the quasi-cubic site of C. Its own record has further notes."}, {"member": "As_Si–P_C", "note": "It lies on the hexagonal site of C and the quasi-cubic site of Si. +1 is never the stable charge. Its own record has further notes."}, {"member": "As_Si–S_C", "note": "It lies on the hexagonal site of C and the hexagonal site of Si. Its own record has further notes."}, {"member": "As_Si–V_Si", "note": "It lies on the hexagonal site of Si and the quasi-cubic site of Si. Its own record has further notes.", "HSE06": 0.04, "HISS": 0.01, "r²SCAN": 0.03}]}]}